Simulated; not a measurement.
{"formula": "Sr2CuAsN", "space_group": "P2_1/m", "property": "optical response and colour of a metal", "method": {"name": "r²SCAN", "program": "dft", "known_error": "In our tests on 21 metals, its reflectance near 633 nm missed the measured one by 4 percentage points in the median, but by 19 to 28 in copper, TiN and AuAl₂, and in an earlier test by 38 in VN."}, "notes": ["The spectrum is that of independent particles, without local fields or spin–orbit coupling. The free electrons' damping isn't calculated, but taken as 0.1 eV. The transitions between bands are smeared by 0.1 eV, and their lifetimes, which would smooth peaks and dips, are left out.", "A reflectance is a flat surface's at normal incidence, and the colour is that of its mirror reflection in daylight. They and ε are means over polarisations. The film is free-standing and has that mean ε, and the sunlight is AM1.5G. The sphere is far smaller than the wavelength, and a value for a range is a mean over photon energy.", "r²SCAN puts the filled d bands of Cu too high, so any transitions from them begin too low, in a true metal by some tenths of an eV.", "The lowest plasmon is taken as the first energy at which ε₁ rises through zero with an ε₂ under 2, or under 5 if that zero is sharp. The strongest peak of energy loss can lie far higher."], "structure": {"cell": {"a": 6.835, "b": 3.847, "c": 8.824, "beta": 109.03}, "sites": [["Sr", "2e", 0.1981, 0.25, 0.3788], ["Sr", "2e", 0.2086, 0.25, 0.9684], ["Cu", "2e", 0.5335, 0.25, 0.7536], ["As", "2e", 0.6851, 0.25, 0.3017], ["N", "2e", 0.8207, 0.25, 0.8287]], "relaxed_in": "r²SCAN", "starting_structure": "a calculated one from the Alexandria database"}, "values": {"unscreened_plasma_energy_of_free_electrons_eV": 1.82, "least_unscreened_plasma_energy_over_polarisations_eV": 0.52, "polarisation_of_plasmon_and_onset": "in the direction in which the crystal conducts best", "lowest_plasmon_eV": 1.33, "interband_onset_eV": null, "width_of_clear_window_above_plasmon_eV": 0.0, "reflectance_percent": {"450 nm": 30, "550 nm": 31, "633 nm": 35, "650 nm": 35}, "permittivity_at_633_nm": {"ε1": 5.5, "ε2": 5.6}, "interband_ε2": {"0.5 eV": 17, "0.75 eV": 11, "1 eV": 3.6, "1.25 eV": 1.9, "1.5 eV": 2.2, "2 eV": 5.2, "3 eV": 5.3, "5 eV": 5.5}, "colour_CIELAB": {"L*": 62, "a*": 3, "b*": 1, "C*": 3}, "sunlight_absorbed_by_an_opaque_piece_percent": 69, "daylight_through_a_10_nm_film_percent": 56, "width_of_hyperbolic_range_eV": 0.27, "absorption_of_a_small_sphere_in_water_um2_per_um3": {"400 to 700 nm": 15, "700 to 1350 nm": 5.4}, "mean_interband_ε2_from_800_to_2500_nm": 6.4}, "ground_state": {"method": "r²SCAN", "program": "dft", "energy_above_hull_meV_per_atom": 59, "magnetic_order": "none"}, "notes_on_the_results": {"notes": ["The free electrons' plasma energy is 1.82 eV (2.9 along b, 1.1 nearly perpendicular to the bc plane and 0.5 at 4° from c). The plasmon is given for light polarised in the direction in which the crystal conducts best. With the transitions between bands, the lowest plasmon lies at 1.33 eV, where that polarisation's ε₁ rises through zero and ε₂, with the free electrons' part, is 3.2. With such a loss a zero counts only if its width is under a fifth of its energy, and this one's width is 0.20 eV, which depends on the assumed damping.", "Up to 8 eV, the mean ε₂ of the transitions between bands has local peaks of 6.4 at 1.8 eV, 7.1 at 2.7 eV and 6.6 at 4.0 eV. For light polarised in the direction in which the crystal conducts best, the ε₂ of the transitions between bands is already over 1 at 0.3 eV, the lowest energy that is looked at, so no onset is given. It is over 1 at the plasmon, so no clear window, in which it would stay under 1, opens there.", "At 633 nm, by axis, ε is −2.1 + 6.5i along b, 8.1 + 0.50i at 7° from c and 11 + 9.9i nearly perpendicular to the bc plane. Depending on the polarisation, the reflectance runs from 23 to 44%, a contrast of 21 points.", "Between 0.5 and 5 eV, a small sphere of it in water absorbs with its most prominent peak at 1.24 eV, where its cross-section for each volume is 11 μm² per μm³ and ε is −2.6 + 4.1i for the polarisation that absorbs most. By 5 eV that cross-section has risen further, to 51. The sphere's plasmon needs ε₁ near −3.5 and a small ε₂.", "From 0.88 eV to 1.15 eV the crystal is hyperbolic: ε₁ is negative for one polarisation and positive for another, and in both larger in size than ε₂. The loss matters least at 1.04 eV, where ε is −9.3 + 8.0i along b and 6.3 + 0.59i at 22° from c. Its lower end is set by the negative ε₁, and just beyond it ε is −15 + 15i along b. Its upper end is set by the negative ε₁, and just beyond it ε is −5.0 + 5.1i along b."]}, "run_times": {"this_property": ["r²SCAN single point with independent-particle optics (10 atoms, 280 k-points, 140-point k-mesh for the optics, 143 bands, k·p interpolation between the k-points): 2.0 min on 16 vCPUs (Intel Xeon)."]}}